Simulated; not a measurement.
{"formula": "BaMn2Sb2", "space_group": "I4/mmm", "property": "lattice thermal conductivity", "of": {"temperature_K": 600}, "method": {"name": "the phonons' Boltzmann equation with three-phonon, four-phonon and isotope scattering but none by spins, and wave-like tunnelling between branches, on forces from r²SCAN+rVV10", "program": "The DFT code, phono3py 4.13 and FourPhonon 1.3, with our own scripts for the force constants", "known_error": "In our tests near 300 K, some in PBEsol, crystals that were too anharmonic for this method or had imaginary modes came out at 0.3 to 4 times the measured value."}, "notes": ["The crystal is taken as perfectly ordered, and any mixing of its elements on one kind of site, as in a solid solution, would usually lower the conductivity, and greatly if their masses differ widely.", "The forces are those of the antiferromagnetic state that was calculated, at 0 K. Heat that the spins carry is left out, and so is their scattering of phonons. That scattering would lower the lattice's part, above all where the spins are disordered. In our test at 300 K, MnF₂, MnO and MnTe, and NiO and Fe₂O₃ with a U, came out at 0.7 to 1.4 times their measured conductivities, but Cr₂O₃ at 3.4 times.", "Wavevectors q are in the reciprocal axes of the conventional cell.", "The values leave out spin–orbit coupling.", "The remaining notes are on the crystal's structure and ground state.", "Without a U, the gap in r²SCAN+rVV10 of a compound with moments on an open d shell can be several times too narrow.", "r²SCAN+rVV10 can choose the wrong magnetic order, or give one to a crystal that really has none."], "caution": "Some of these results are doubtful; see the notes after them.", "structure": {"cell": {"a": 4.396, "c": 14.269}, "sites": [["Ba", "2a", 0, 0, 0], ["Mn", "4d", 0, 0.5, 0.25], ["Sb", "4e", 0, 0, 0.3643]], "relaxed_in": "r²SCAN+rVV10", "starting_structure": "a calculated one from the Materials Project"}, "values": {"conductivity_W_per_m_K": null}, "ground_state": {"method": "r²SCAN+rVV10", "program": "dft", "energy_above_hull_meV_per_atom": 0, "magnetic_order": "antiferromagnetic"}, "notes_on_the_results": {"notes": ["The conductivity isn't settled, since in displacements as large as thermal motion's at 600 K the cubic forces are 31.2% of the harmonic ones, and we trust force constants of the lattice at rest only up to 30%. Its phonons' widths are on average 3.2% of their frequencies. The fitted force constants give no imaginary phonon.", "The solution itself came to 1.23 W/(m K), as a mean over directions. That and the figures below may be far off, and count as no values. In our tests, crystals that were too anharmonic mostly came out at 0.4 to 0.9 times their measured conductivities, but CuI at 4 times. The force constants were fitted to the forces in 102 randomly displaced supercells, with Born charges found by perturbation theory with PBEsol+U, on the crystal as relaxed in that, with a U of 3.9 eV on Mn.", "By direction, the solution came to 1.44 W/(m K) in the plane of a and b, and 0.80 along c.", "The heat capacity is 1.49 MJ/(m³ K). In displacements as large as classical thermal motion's, the cubic forces are 31% of the harmonic ones. The strongest bonds set that figure, which says little of a loosely held atom. Over all the modes, most of which carry little heat, the phonons' widths are on average 3.2% of their frequencies, and would be 2.0% without four-phonon scattering. Four-phonon collisions make 22% of the scattering of those that carry the heat.", "Half of the heat is carried by phonons below 43 cm⁻¹, and nine tenths below 95, in a spectrum that reaches 214 and whose widest gap runs from 136 to 151. Half is carried by free paths of over 8.5 nm, in modes that hold 2.1% of the heat capacity. Half is carried by phonons that are faster than 1.6 km/s, and half by those that live longer than 5.0 ps. These medians follow whichever modes still carry the heat, so more scattering can raise them.", "By frequency, in steps of 20 cm⁻¹ from zero, the shares of the heat are 23, 24, 24, 15, 5, 2, 1, 1 and 3%, with 2% above 180. By branch, counted from the lowest at each wavevector, the first 6 carry 19, 23, 31, 5, 5 and 4%, and the other 9 together 14%.", "These are the 8 modes with the largest shares of the heat on this mesh of 2,890 wavevectors, each with its number of equivalent wavevectors, its frequency, speed and lifetime, and their joint share: branch 3 at q = (1/17, 0, 0), ×4, 17 cm⁻¹, 3.7 km/s, 83 ps, 7.7%; branch 1 at q = (1/17, 0, 1/5), ×8, 12 cm⁻¹, 1.8 km/s, 100 ps, 3.8%; branch 2 at q = (1/17, 1/17, 0), ×4, 15 cm⁻¹, 2.3 km/s, 110 ps, 3.3%; branch 3 at q = (0, 0, 1/5), ×2, 15 cm⁻¹, 3.1 km/s, 47 ps, 1.6%; branch 3 at q = (2/17, 1/17, 1/5), ×16, 38 cm⁻¹, 3.2 km/s, 6.8 ps, 1.3%; branch 3 at q = (1/17, 0, 1/5), ×8, 22 cm⁻¹, 3.4 km/s, 8.7 ps, 1.2%; branch 3 at q = (1/17, 1/17, 0), ×4, 22 cm⁻¹, 3.4 km/s, 16 ps, 1.1%; branch 3 at q = (2/17, 1/17, 0), ×8, 35 cm⁻¹, 3.4 km/s, 10 ps, 1.1%. The modes nearest Γ also stand for the longer waves that the mesh misses, so their shares, and those of the lowest frequencies, depend on the mesh. The four-phonon rates are sampled at random, so the lifetime and share of a mode that is scattered mostly that way can be far off.", "It would be 35% higher without four-phonon scattering, the same with one isotope of each element, and 2% lower by relaxation times, which treat every collision as resisting the flow. Tunnelling between modes gives 7% of it, or 0.08 W/(m K), which is left out of the shares of the heat above. Our own correction for the longest sound waves, which phono3py's mesh samples poorly, gives 8% of the conductivity. In grains of 100 nm, whose walls scatter every phonon, it is 0.98 W/(m K), or 80% as much. Of the heat in those grains, tunnelling aside, half is carried below 51 cm⁻¹ and nine tenths below 110, and the lowest three branches carry 66%. With the bulk crystal's tunnelling, the conductivity within such a grain is 1.15 W/(m K) along a, 1.15 along b and 0.65 along c. Tunnelling isn't calculated again for the mean values without four-phonon scattering, with one isotope of each element and in grains, but is held at 0.08 W/(m K).", "By the fitted force constants, the lowest optical mode at Γ is 69 cm⁻¹, moving the atoms mostly perpendicular to c, with 72% of its kinetic energy on Ba, 17% on Sb and 12% on Mn; and the lowest mode of the waves that double the cell, at the zone-boundary point q = (0, 0, 1), is 37 cm⁻¹, moving the atoms mostly perpendicular to c, with 66% of its kinetic energy on Sb and 34% on Mn. Under 40 cm⁻¹ the fit can be off by tens of cm⁻¹, and can hide a weak instability.", "A separate calculation of its harmonic spectrum, by frozen waves, found no imaginary mode at its own wavevectors."]}, "run_times": {"this_property": ["Drawing of randomly displaced supercells: 1 s on 4 vCPUs (AMD EPYC).", "r²SCAN+rVV10 single point, 106 runs (spin-polarised): from 26 s (20 atoms, 36 k-points) to 98 s (30 atoms, 60 k-points) on 16 vCPUs, summing to 77 min.", "PBEsol+U single point, 5 runs (5 atoms, spin-polarised): from 7 s (36 k-points, light settings) to 16 s (288 k-points) on 4 vCPUs (AMD EPYC), summing to 47 s.", "PBEsol+U search for the lowest filling of the orbitals, 2 runs (5 atoms, 25 k-points, spin-polarised, light settings): 4 to 6 s each on 4 vCPUs (AMD EPYC).", "PBEsol+U relaxation (5 atoms, 147 k-points, spin-polarised, 6 steps): 24 s on 4 vCPUs (AMD EPYC).", "PBEsol+U single point with band energies, 3 runs (5 atoms, 288 k-points, spin-polarised): from 14 s (bands at 10 k-points) to 30 s (bands at 87 k-points) on 4 vCPUs (AMD EPYC), summing to 61 s.", "PBEsol+U DFPT permittivity and Born charges with their ground state (5 atoms, 288 k-points, 1,568-point k-mesh for the field's response in a reduced basis, 4,000-point k-mesh for the sum of the electric susceptibility, spin-polarised): 4.7 min on 16 vCPUs (AMD EPYC).", "phono3py and FourPhonon, phonon Boltzmann transport with three-phonon scattering and randomly sampled four-phonon processes, after a fit of force constants to given forces (5 atoms, 2,890 three-phonon q-points): 2.2 min on 16 vCPUs (AMD EPYC).", "Together these used 23 vCPU-hours."]}}